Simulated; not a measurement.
{"formula": "SrMgIn6", "space_group": "Amm2", "property": "orbital make-up of the electronic states", "method": {"name": "r²SCAN, with Löwdin's projections of the states", "program": "our DFT code", "known_error": "In our tests on 61 crystals, our DFT code and VASP agreed within 0.05 eV on a centre and 1 point on a share nine times in ten, but another choice of orbitals often changes a share by 10 to 60% of itself, and typically moves a centre by 0.1 eV, or by 0.3 for an early metal's d and 0.7 for a metal's p."}, "notes": ["Our DFT code projects the states on free atoms' orbitals, made orthogonal by Löwdin's method, and our own script averages over energy, so counts and shares are approximate.", "A shell's centre is the mean energy of the middle 80% of its filled states, over all its element's atoms, and its marks are the means around their 10% and 90% points. Its count includes its share of the bonds, so a formally empty shell has one too.", "Energies are from the Fermi level, and states are counted down to −17 eV. A shell may have gaps between its marks, so its centre is a mean and needn't be a level. Weight in a distant band can pull a mark far out, and the centre too.", "Densities of states are of both spins, and are converged to about 5%, except beside narrow peaks and in dips. Those at the Fermi level are averaged over about 0.1 eV, so beside a steep edge they take in its tail.", "The rest of the states lies in shells that aren't named, such as most elements' outer s, or in no orbital, as between the atoms. Most metals' empty p shells aren't projected on, so their neighbours' counts and shares take in part of that weight.", "The empty d shell of Sr is projected on for the shares, and not for the counts.", "The d shell of Sr is wide enough to take in part of the neighbours' states, so its weight at the Fermi level can be too high.", "These states are calculated without spin–orbit coupling, which would split In 5p."], "values": {"filled_shells": {"In 5s": {"electrons_per_atom": 1.3, "centre_eV": -5.03, "lower_mark_eV": -8.2, "upper_mark_eV": -1.4}, "In 5p": {"electrons_per_atom": 2.1, "centre_eV": -2.7, "lower_mark_eV": -6.9, "upper_mark_eV": -0.4}}, "states_at_the_fermi_level_per_eV_per_atom": 0.48, "mean_states_per_eV_per_atom_in_ranges_from_the_fermi_level": {"−1.5 to 0 eV": 0.51, "−0.3 to 0 eV": 0.51, "0 to 0.3 eV": 0.44, "0 to 1.5 eV": 0.4}, "shares_at_the_fermi_level_percent": {"In 5p": 66, "Sr 4d": 14, "In 5s": 13, "the rest": 7}, "states_at_the_fermi_level_per_eV_per_atom_of_its_element": {"Sr 4d": 0.54, "In 5s": 0.081, "In 5p": 0.42}}, "structure": {"cell": {"a": 4.645, "b": 7.65, "c": 12.452}, "sites": [["Sr", "2a", 0, 0, 0], ["Mg", "2b", 0.5, 0, 0.2405], ["In", "2a", 0, 0, 0.4489], ["In", "2b", 0.5, 0, 0.8013], ["In", "4d", 0, 0.2513, 0.7531], ["In", "4e", 0.5, 0.1945, 0.5768]], "relaxed_in": "r²SCAN", "starting_structure": "a calculated one from the Alexandria database"}, "ground_state": {"method": "r²SCAN", "program": "our DFT code", "energy_above_hull_meV_per_atom": 85, "magnetic_order": "none"}, "notes_on_the_results": {"notes": ["Within 1.5 eV of the Fermi level the density of states, per eV and atom and averaged over about 0.1 eV, is highest (0.54) at −0.70 eV. Within 1.5 eV of the Fermi level it is lowest (0.30) at +0.70 eV."]}, "run_times": {"this_property": ["Our DFT code, r²SCAN single point with density of states, 2 runs (8 atoms, 288 k-points, 1,400-point k-mesh for the density of states): 37 to 39 s each on 16 vCPUs (AMD EPYC).", "Of these, the runs added for the analysis of the shells (methods run: r²SCAN) used 10 vCPU-minutes.", "Of these, the runs added for the analysis of the Fermi level (methods run: r²SCAN) used 9.9 vCPU-minutes.", "A calculation may also rest on runs that weren't added for it."]}}